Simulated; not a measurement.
{"formula": "Rb2MnI4", "space_group": "P2_1/m", "property": "relaxed structure and formation energy", "method": {"name": "r²SCAN+U+rVV10 (U = 1.7 eV on Mn)", "program": "our DFT code", "known_error": "On oxides and halides with a U in our tests, it missed measured formation enthalpies by 0.03 eV per atom and volumes by 2% on average. Its competing phases and elements may have used any of our builds. Put on one zero, their energies agreed within 0.13 meV per atom in nine of ten, but about one magnetic run in fifty ended in another state."}, "notes": ["A learned potential took the relaxation's first steps, and DFT finished it. No distortion of lower symmetry was looked for, except any that an order of spins or orbitals brings, so the crystal may be unstable against one.", "The values with spin–orbit coupling rest on a further run, with no atom moved and the spins started along c. All the others leave it out. In our tests on six compounds, our DFT code and VASP differed by 0.01 eV per atom on average in the coupling's effect on the formation energy.", "The hull is built from a list of measured and predicted phases of these elements, in the same method. Most of those were relaxed by a learned potential and then loosely by DFT, which in a few left the potential's cell as it was.", "The energies of the metals with a U, and of O₂, F₂ and Cl₂, each have a shift that is fitted to measured formation enthalpies.", "A label such as Rb1 counts that element's sites, in the structure's order.", "The formation energy is relative to bcc Rb, Mn's fitted energy and solid I₂.", "Its gap is called direct or indirect in the zone of the magnetic cell, which is twice as large as the crystal's primitive cell and folds its bands.", "In our tests on five chlorides and bromides, the gap in r²SCAN with a U was up to 1.5 eV too narrow.", "With spin–orbit coupling a gap in r²SCAN+U+rVV10 is usually too narrow, so it needn't be nearer the real one than the gap without.", "r²SCAN+U+rVV10 can choose the wrong magnetic order, or give one to a crystal that really has none."], "caution": "Some of these results are doubtful; see the notes after them.", "structure": {"cell": {"a": 7.817, "b": 8.126, "c": 10.185, "beta": 109.27}, "sites": [["Rb", "2e", 0.2058, 0.25, 0.0443], ["Rb", "2e", 0.2755, 0.25, 0.577], ["Mn", "2e", 0.7873, 0.25, 0.2076], ["I", "2e", 0.5785, 0.25, 0.3717], ["I", "2e", 0.6104, 0.25, 0.9291], ["I", "4f", 0.02, 0.5075, 0.2713]], "relaxed_in": "r²SCAN+U+rVV10 (U = 1.7 eV on Mn)", "before_relaxation": {"source": "a calculated one, made by putting other elements into a structure from the Materials Project or the Crystallography Open Database and relaxing it with the learned potential PET-OMat", "space_group": "P2_1/m", "cell": {"a": 7.97, "b": 8.435, "c": 10.629, "beta": 109.42}, "sites": [["Rb", "2e", 0.1985, 0.25, 0.0414], ["Rb", "2e", 0.2768, 0.25, 0.5754], ["Mn", "2e", 0.7854, 0.25, 0.2076], ["I", "2e", 0.5752, 0.25, 0.3592], ["I", "2e", 0.6162, 0.25, 0.942], ["I", "4f", 0.0075, 0.5013, 0.2704]]}}, "values": {"formation_energy_eV_per_atom": -1.347, "energy_above_hull_meV_per_atom": 0, "band_gap_eV": 3.8, "gap_is_direct": false, "least_direct_gap_eV": 3.82, "density_g_per_cm3": 3.99, "volume_Å3_per_atom": 43.63, "magnetic_order": "antiferromagnetic", "kind_of_order_is_decided_in_this_method": true, "net_moment_μB_per_formula_unit": 0.0, "formation_energy_with_spin_orbit_eV_per_atom": -1.331, "band_gap_with_spin_orbit_eV": 3.61, "dimensions_of_bonding": 3, "is_polar": false, "nearest_neighbours_Å": {"Mn–I": 2.69, "Rb–I": 3.63}, "neighbours": {"Rb1": "9 I (6 at 3.63 to 3.75 and 3 at 4.29 to 4.41 Å) and 2 Mn at 4.13 and 4.29 Å", "Rb2": "8 I (6 at 3.64 to 3.74 and 2 at 4.21 Å)", "Mn": "4 I (1 at 2.69 and 3 at 2.71 Å) [MnI₄ tetrahedron, angles 101 to 116°]", "I1": "1 Mn at 2.69 Å and 4 Rb (1 at 3.63, 1 at 3.64 and 2 at 4.21 Å)", "I2": "1 Mn at 2.71 Å and 5 Rb (2 at 3.68 to 3.72 and 3 at 4.29 to 4.41 Å)", "I3": "1 Mn at 2.71 Å and 4 Rb (1 at 3.69, 2 at 3.74 and 1 at 3.75 Å)"}, "lowest_mixture_of_other_formulas": [{"formula": "Rb3MnI5", "space_group": "I4/mcm", "share_of_atoms": 0.857, "formation_energy_eV_per_atom": -1.429, "structure_is_by_analogy": true}, {"formula": "MnI2", "space_group": "P-3m1", "share_of_atoms": 0.143, "formation_energy_eV_per_atom": -0.848, "structure_is_from": "the Materials Project"}], "energy_above_that_mixture_meV_per_atom": -1}, "notes_on_the_results": {"notes": ["Another structure of this formula, one built by analogy in space group P2_1, is level with the crystal, and has nearly the same volume.", "Occupations of the d shells' natural orbitals, out of 1 for each spin, with U = 1.7 eV on Mn: Mn, majority 1.00 × 5 and minority 0.09, 0.08, 0.07, 0.04 × 2.", "Its band edges weren't searched for again with spin–orbit coupling, so its gap with that may be too wide."]}, "run_times": {"relaxation_and_ground_state": ["Our DFT code, r²SCAN+U+rVV10 single point, 7 runs (14 atoms, spin-polarised): from 28 s to 44 s (both of those: 18 k-points, light settings) on 4 vCPUs (Intel Xeon), summing to 4.1 min.", "Our DFT code, r²SCAN+U+rVV10 single point, 7 runs (28 atoms, 9 k-points, spin-polarised, light settings): 5 to 18 s each on 16 vCPUs, summing to 59 s.", "Our DFT code, r²SCAN+U+rVV10 relaxation, 5 runs (spin-polarised): from 13 s (14 atoms, 72 k-points, 2 steps) to 69 s (28 atoms, 36 k-points, 2 steps) on 16 vCPUs, summing to 3.2 min.", "Our DFT code, r²SCAN+U+rVV10 single point with band energies, 3 runs (28 atoms, spin-polarised): from 53 s (9 k-points, bands at 13 k-points) to 1.9 min (36 k-points, bands at 29 k-points) on 16 vCPUs, summing to 4.4 min.", "Our DFT code, r²SCAN+U+rVV10+SOC single point with band energies (28 atoms, 9 k-points, bands at 13 k-points): 2.4 min on 16 vCPUs (Intel Xeon).", "Together these used 3.2 vCPU-hours."]}}